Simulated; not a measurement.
{"formula": "Cr4Si4O13", "space_group": "P-1", "property": "band gap", "method": {"name": "HSE06, without phonons or spin–orbit coupling", "program": "dft", "known_error": "In our tests on 44 magnetic insulators of 3d metals, HSE06 missed the measured gap, mostly an edge of absorption, by 0.7 eV on average, and was usually too wide."}, "notes": ["Whether the gap is direct is judged in the zone of the magnetic cell, which is twice as large as the crystal's primitive cell and folds its bands.", "Excitations within a partly filled d shell can absorb light far below this gap.", "The remaining notes are on the crystal's structure and ground state.", "r²SCAN+U can choose the wrong magnetic order, or give one to a crystal that really has none."], "caution": "The crystal's structure or ground state is in some doubt; see the notes after the results.", "structure": {"cell": {"a": 7.014, "b": 7.573, "c": 9.725, "alpha": 69.29, "beta": 78.86, "gamma": 75.91}, "sites": [["Cr", "2i", 0.0816, 0.0185, 0.1331], ["Cr", "2i", 0.0824, 0.6926, 0.5015], ["Cr", "2i", 0.4153, 0.3089, 0.5194], ["Cr", "2i", 0.409, 0.9204, 0.8817], ["Si", "2i", 0.1231, 0.3581, 0.8089], ["Si", "2i", 0.2406, 0.3228, 0.2267], ["Si", "2i", 0.2262, 0.9292, 0.6619], ["Si", "2i", 0.4559, 0.6197, 0.1972], ["O", "2i", -0.0502, 0.5249, 0.8405], ["O", "2i", 0.0002, 0.0579, 0.6457], ["O", "2i", 0.0858, 0.1408, 0.9044], ["O", "2i", 0.159, 0.4095, 0.6283], ["O", "2i", 0.1781, 0.8192, 0.8408], ["O", "2i", 0.2198, 0.2742, 0.406], ["O", "2i", 0.2807, 0.1466, 0.1622], ["O", "2i", 0.3103, 0.7862, 0.5652], ["O", "2i", 0.318, 0.3687, 0.8648], ["O", "2i", 0.3272, 0.8202, 0.1044], ["O", "2i", 0.4263, 0.4334, 0.1645], ["O", "2i", 0.4154, 0.5879, 0.3763], ["O", "2i", 0.3939, 0.0501, 0.6599]], "relaxed_in": "r²SCAN+U (U = 1 eV on Cr)", "starting_structure": "a calculated one from the Materials Project"}, "values": {"band_gap_eV": 2.75, "gap_type": "direct", "least_direct_gap_eV": 2.75, "sizes_of_the_largest_moments_within_atomic_spheres_μB": {"Cr": 3.13}}, "ground_state": {"method": "r²SCAN+U", "program": "dft", "energy_above_hull_meV_per_atom": 110, "band_gap_eV": 1.37, "magnetic_order": "antiferromagnetic"}, "notes_on_the_results": {"notes": ["The remaining notes are on the crystal's structure and ground state.", "The crystal's relaxation moved far from the starting structure.", "The lowest calculated mixture of competing phases rests on the fitted energy of Cr, with which that metal's compounds are usually off by 0.1 eV for each of its atoms, and seldom by over 0.3. Alloys and other metal-rich compounds of Cr are left out in r²SCAN+U, and one of them might lower the mixture."]}, "run_times": {"this_property": ["HSE06 single point with band energies (84 atoms, 6 k-points, bands at 2 k-points, spin-polarised): 3.1 min on 32 vCPUs (Intel Xeon)."]}}